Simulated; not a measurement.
{"formula": "BaNiGa", "space_group": "P2_1/c", "property": "optical response and colour of a metal", "method": {"name": "r²SCAN", "program": "dft", "known_error": "In our tests on 21 metals, its reflectance near 633 nm missed the measured one by 4 percentage points in the median, but by 19 to 28 in copper, TiN and AuAl₂, and in an earlier test by 38 in VN."}, "notes": ["The spectrum is that of independent particles, without local fields or spin–orbit coupling. The free electrons' damping isn't calculated, but taken as 0.1 eV. The transitions between bands are smeared by 0.1 eV, and their lifetimes, which would smooth peaks and dips, are left out.", "A reflectance is a flat surface's at normal incidence, and the colour is that of its mirror reflection in daylight. They and ε are means over polarisations. The film is free-standing and has that mean ε, and the sunlight is AM1.5G. The sphere is far smaller than the wavelength, and a value for a range is a mean over photon energy.", "The lowest plasmon is taken as the first energy at which ε₁ rises through zero with an ε₂ under 2, or under 5 if that zero is sharp. The strongest peak of energy loss can lie far higher. Over 8 eV ε₁ often grazes zero, so the plasmon can be many eV wide, and another zero could have counted. Its energy hasn't been tested against measurement."], "structure": {"cell": {"a": 6.768, "b": 6.807, "c": 7.89, "beta": 123.09}, "sites": [["Ba", "4e", 0.1867, 0.1337, 0.3938], ["Ni", "4e", 0.3937, 0.5997, 0.3402], ["Ga", "4e", 0.3443, 0.6593, 0.6108]], "relaxed_in": "r²SCAN", "starting_structure": "a guess, made by putting other elements into another crystal's structure, and relaxing or resizing it with learned potentials"}, "values": {"unscreened_plasma_energy_of_free_electrons_eV": 2.24, "least_unscreened_plasma_energy_over_polarisations_eV": 1.78, "polarisation_of_plasmon_and_onset": "in the direction in which the crystal conducts best", "lowest_plasmon_eV": 10.24, "interband_onset_eV": null, "reflectance_percent": {"450 nm": 47, "550 nm": 46, "633 nm": 48, "650 nm": 49}, "permittivity_at_633_nm": {"ε1": 0.05, "ε2": 12}, "interband_ε2": {"0.5 eV": 53, "0.75 eV": 33, "1 eV": 25, "1.25 eV": 20, "1.5 eV": 17, "2 eV": 12, "3 eV": 8.7, "5 eV": 4.5}, "colour_CIELAB": {"L*": 74, "a*": 2, "b*": 0, "C*": 2}, "sunlight_absorbed_by_an_opaque_piece_percent": 48, "daylight_through_a_10_nm_film_percent": 36, "width_of_hyperbolic_range_eV": 0.0, "absorption_of_a_small_sphere_in_water_um2_per_um3": {"400 to 700 nm": 22, "700 to 1350 nm": 6.9}, "mean_interband_ε2_from_800_to_2500_nm": 27}, "ground_state": {"method": "r²SCAN", "program": "dft", "energy_above_hull_meV_per_atom": 0, "magnetic_order": "none"}, "notes_on_the_results": {"notes": ["The free electrons' plasma energy is 2.24 eV (2.5 at 23° from c, 2.3 along b and 1.8 at 11° from a). The plasmon is given for light polarised in the direction in which the crystal conducts best. With the transitions between bands, the lowest plasmon lies at 10.24 eV, where that polarisation's ε₁ rises through zero and ε₂, with the free electrons' part, is 0.91.", "For light polarised in the direction in which the crystal conducts best, the ε₂ of the transitions between bands is already over 1 at 0.3 eV, the lowest energy that is looked at, so no onset is given. A clear window, in which it stays under 1 just above the plasmon, is looked for only where the plasmon lies under 5 eV.", "At 633 nm, by axis, ε is −5.9 + 12i at 5° from c, 0.03 + 12i along b and 6.0 + 13i nearly perpendicular to the bc plane. Depending on the polarisation, the reflectance runs from 41 to 58%, a contrast of 16 points by the unrounded values.", "The absorption of a small sphere of it in water has no strong, clear peak between 0.5 and 5 eV, but rises to 88 μm² per μm³ by 5 eV. The sphere's plasmon needs ε₁ near −3.5 and a small ε₂.", "From 0.46 eV to 2.78 eV, ε₁ is negative for one polarisation and positive for another, and that is the widest of several such stretches. But to count as hyperbolic it has to be larger in size than ε₂ in both, and no such range is 0.05 eV wide. Within that stretch it comes nearest at 1.10 eV, where ε is −16 + 31i at 5° from c and 7.7 + 15i nearly perpendicular to the bc plane.", "The remaining notes are on the crystal's structure and ground state.", "An estimate puts this formula's other structure higher. It rests on a stored DFT result in the DFT code's r²SCAN+rVV10, shifted by a fit to the scale of the DFT code's r²SCAN. Only the shift depends on a structure that a learned potential relaxed."]}, "run_times": {"this_property": ["r²SCAN single point with independent-particle optics (12 atoms, 192 k-points, 48-point k-mesh for the optics, 209 bands, k·p interpolation between the k-points): 45 s on 16 vCPUs (AMD EPYC)."]}}